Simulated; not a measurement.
{"formula": "RbNaB2Cl8", "space_group": "R-3m", "property": "band gap", "method": {"name": "HSE06, without phonons or spin–orbit coupling, but for the values that name the coupling", "program": "dft"}, "notes": ["HSE06's band edges were sought on its k-mesh, at points where the ground state's bands lie at or near their edges, and where its own levels pointed to a narrower gap. So a place that symmetry doesn't fix is usually taken from those bands, and is only rough.", "Coordinates of k are in the reciprocal axes of the conventional cell."], "caution": "The crystal's structure or ground state is in some doubt; see the notes after the results.", "values": {"band_gap_eV": 6.95, "gap_type": "indirect", "valence_top_at": "near k = (0.14, 0, 0.5)", "conduction_bottom_at": "near k = (0, 0, 0.86)", "least_direct_gap_eV": 6.98, "least_direct_gap_at": "near k = (0.02, 0, 0.74)", "band_gap_with_spin_orbit_eV": 6.94}, "structure": {"cell": {"a": 6.45, "c": 23.567}, "sites": [["Rb", "3a", 0, 0, 0], ["Na", "3b", 0, 0, 0.5], ["B", "6c", 0, 0, 0.2301], ["Cl", "6c", 0, 0, 0.1524], ["Cl", "18h", 0.1564, 0.8436, 0.258]], "relaxed_in": "r²SCAN+rVV10", "starting_structure": "a calculated one, made by putting other elements into a structure from the Materials Project or the Crystallography Open Database and relaxing it with the learned potential PET-OMat"}, "ground_state": {"method": "r²SCAN+rVV10", "program": "dft", "energy_above_hull_meV_per_atom": 12, "band_gap_eV": 5.92, "magnetic_order": "none"}, "notes_on_the_results": {"notes": ["At their nearest, the two edges' k-points lie 0.19 Å⁻¹ apart.", "The gap with spin–orbit coupling is HSE06's, less the 0.01 eV that the coupling takes from the gap in r²SCAN on this structure.", "The remaining notes are on the crystal's structure and ground state.", "The crystal lies 12 meV per atom above another structure of this formula, one from Alexandria in space group R-3."], "on_the_method": {"known_error": "In our tests on 19 halides to which it gave over 6 eV, HSE06 was 2 eV narrower than the measured gap on average."}}, "run_times": {"this_property": ["HSE06 single point with band energies (12 atoms, 25 k-points, bands at 6 k-points): 27 s on 16 vCPUs (Intel Xeon).", "r²SCAN single point, 2 runs (12 atoms): 11 s (196 k-points) and 15 s (36 k-points) on 4 vCPUs (Intel Xeon).", "r²SCAN single point with band energies, 2 runs (12 atoms, 36 k-points): 13 s (bands at 40 k-points) and 22 s (bands at 19 k-points) on 4 vCPUs (Intel Xeon).", "r²SCAN+SOC single point with band energies (12 atoms, 36 k-points, with a search for the band edges over many further k-points): 7 s on 16 vCPUs (AMD EPYC).", "Together these used 13 vCPU-minutes.", "Of these, the runs added for a study of the band edges with spin–orbit coupling (methods run: r²SCAN, r²SCAN+SOC) used 5.9 vCPU-minutes.", "A calculation may also rest on runs that weren't added for it."]}}